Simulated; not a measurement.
{"formula": "PbTeO3", "space_group": "P4_1", "property": "point defect", "of": {"defect": "O vacancy", "site": ["O", "4a", 0.1215, 0.4773, 0.5976]}, "method": {"name": "DD-RSH-CAM supercell at one k-point, with the atoms held where r²SCAN left them after a search in PBEsol, and corrected for its size", "program": "VASP 6.6.1, with our DFT code for the band gap and the permittivities, and pydefect 0.10.1 for the correction", "known_error": "Seven anion vacancies' levels were 0.2 eV from measured ones on average."}, "notes": ["Charges from +2 to −2 were calculated, in a supercell of 80 atoms whose images lie 10.7 Å apart. There, at one mean-value k-point, away from Γ, VASP relaxed twelve defect structures with PBEsol, and then, with r²SCAN, the best at each charge that the defect held. A relaxation stops, often at its first step in the second functional, once it is predicted to gain under 4 meV more in the first or 8 meV in the second, and that gain is counted. One that runs out of steps may have up to 50 meV left. The size correction (after Kumagai and Oba) uses a static permittivity of 22 to 28 by axis. Of three sites it is on the one that is lowest at a charge of +2, by 0.03 and 0.10 eV in PBEsol. Its other charges were started only there, and on another site its levels may differ.", "Only the nearest neighbours are listed, so longer bonds may be left out.", "In our tests on nine oxides of Zn, Cd or main-group metals, DD-RSH-CAM's gap was always wider than the measured one, by 0.7 eV on average. So this gap may be too wide, and levels may lie nearer one edge or both than is given.", "The remaining notes are on the crystal's structure and ground state.", "The gap in r²SCAN is typically 20 to 30% too narrow, by our tests.", "With spin–orbit coupling a gap in r²SCAN is usually too narrow, so it needn't be nearer the real one than the gap without."], "caution": "Some of these results are doubtful; see the notes after them.", "values": {"host_band_gap_eV": 4.59, "stable_charges": [2, 0, -2], "transition_levels": [{"charges": "+2/0", "above_valence_band_eV": 2.82, "below_conduction_band_eV": 1.77}, {"charges": "0/-2", "above_valence_band_eV": 3.56, "below_conduction_band_eV": 1.03}]}, "structure": {"cell": {"a": 5.363, "c": 11.998}, "sites": [["Pb", "4a", 0.2442, 0.2441, 0], ["Te", "4a", 0.2497, 0.2562, 0.4913], ["O", "4a", 0.018, 0.6143, 0.3387], ["O", "4a", 0.0634, 0.8801, 0.9521], ["O", "4a", 0.1215, 0.4773, 0.5976]], "relaxed_in": "r²SCAN", "starting_structure": "a calculated one from the Materials Project"}, "ground_state": {"method": "r²SCAN", "program": "our DFT code", "energy_above_hull_meV_per_atom": 0, "magnetic_order": "none"}, "notes_on_the_results": {"notes": ["VASP then ran DD-RSH-CAM on five of the defect's structures and on the perfect cell, with the atoms held. Those are the states that were stable in r²SCAN or might become so, and the hybrid hasn't tested any other charge. The valence-band top is the perfect cell's highest level, moved by r²SCAN's step from its k-point to the true top, and the gap of 4.6 eV is DD-RSH-CAM's by our DFT code. These values leave out spin–orbit coupling, which narrows the ground state's gap by 0.19 eV. DD-RSH-CAM's share of exact exchange falls from 100% at short range to 20% at long range, which is the inverse of the crystal's electronic permittivity, and is half way between at 0.4 Å.", "As the Fermi level rises through the gap, the defect's charge goes from +2 to 0, then −2. (+2/0) lies 2.82 eV above the valence-band top and 1.77 eV below the conduction-band bottom. It takes more than one electron at once (negative U), and there the charge +1 lies 0.51 eV higher. (0/−2) lies 3.56 eV above the valence-band top and 1.03 eV below the conduction-band bottom. It takes more than one electron at once (negative U), and there the charge −1 lies 0.60 eV higher.", "Counting from the valence-band top, the study from r²SCAN's energies, in HSE06's gap of 3.8 eV, has (+2/0) at 2.17 eV; (0/−2) at 2.90 eV. That puts (+2/0) 1.65 eV and (0/−2) 0.92 eV below HSE06's conduction-band bottom.", "At a charge of +2, its nearest Te (at first 1.87 Å away) moves about 0.6 Å outwards. At a charge of 0, its nearest Te (at first 1.87 Å away) moves about 0.25 Å inwards. At a charge of −2, one O atom nearby moves 1.8 Å, and then has 1 Te at 2.06 Å and 2 Pb at 2.39 to 2.46 Å.", "At a charge of −2, DD-RSH-CAM leaves a force of 1.3 eV/Å, net of any in the perfect cell, on an atom, so that state might gain up to some tenths of an eV by relaxing."]}, "run_times": {"this_property": ["Our DFT code, r²SCAN DFPT permittivity and Born charges with their ground state (20 atoms, 36 k-points, further k-points of its own for the field's response): 1.7 min on 4 vCPUs (Intel Xeon Platinum 8259CL).", "Our DFT code, RPA@r²SCAN dielectric matrix at one q-point with its ground state (20 atoms, 2 k-points, 1,440 empty bands, 150 eV screening cutoff): 54 s on 16 vCPUs (Intel Xeon).", "Our DFT code, DD-RSH-CAM single point (20 atoms, 16 k-points): 61 s on 16 vCPUs (AMD EPYC).", "Our DFT code, DD-RSH-CAM's screened stand-in single point with band energies (20 atoms, 16 k-points, bands at 3 k-points): 1.7 min on 16 vCPUs (Intel Xeon).", "Our DFT code, r²SCAN single point (20 atoms, 36 k-points): 16 s on 4 vCPUs (Intel Xeon 6975P-C).", "Our DFT code, HSE06 single point with band energies (20 atoms, 16 k-points, bands at 3 k-points): 86 s on 16 vCPUs (Intel Xeon).", "Our DFT code, r²SCAN single point with band energies (20 atoms, 64 k-points, bands at 4 k-points): 12 s on 4 vCPUs (AMD EPYC 9R45).", "Our DFT code, r²SCAN DFPT Γ-point phonons, permittivity and Born charges with their ground state (20 atoms, 36 k-points, further k-points of its own for the field's response): 4.5 min on 4 vCPUs (Intel Xeon Platinum 8375C).", "pydefect, finite-size charge corrections, 18 runs: 2 to 4 s each on 4 vCPUs, summing to 46 s.", "Its runs, timed or not, include those on the perfect crystal, and the semilocal search for the defect's structures."]}}